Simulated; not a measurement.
{"formula": "Cs2KYAs2", "space_group": "Ibam", "property": "electric field gradients and quadrupole couplings", "method": {"name": "r²SCAN+rVV10", "program": "dft", "known_error": "In our tests on 74 crystals, 83 quadrupole couplings of various elements lay typically 10% from the measured ones, and within 25% four times in five, though small ones can be far off."}, "notes": ["The gradients are for atoms at rest. Vzz is the tensor's principal value of largest size. A coupling is the size of eQVzz/h, for the isotope's tabulated quadrupole moment Q (Stone, IAEA, INDC(NDS)-0833, 2021).", "The remaining notes are on the crystal's structure and ground state.", "The gap in r²SCAN+rVV10 is typically 20 to 30% too narrow, by our tests."], "values": {"sites": {"Cs": {"Vzz_1e21_V_per_m2": -5.08, "asymmetry": 0.57, "isotope": "133Cs", "quadrupole_coupling_size_MHz": 0.421, "highest_NQR_line_MHz": 0.087}, "K": {"Vzz_1e21_V_per_m2": -3.02, "asymmetry": 0.42, "isotope": "39K", "quadrupole_coupling_size_MHz": 4.4, "highest_NQR_line_MHz": 2.26}, "Y": {"Vzz_1e21_V_per_m2": -6.17, "asymmetry": 0.14}, "As": {"Vzz_1e21_V_per_m2": 5.41, "asymmetry": 0.02, "Vzz_axis": "at 87° to its shortest bond (to Y)", "isotope": "75As", "quadrupole_coupling_size_MHz": 40.7, "highest_NQR_line_MHz": 20.3}}}, "structure": {"cell": {"a": 7.695, "b": 16.24, "c": 7.34}, "sites": [["Cs", "8j", 0.222, 0.1841, 0], ["K", "4a", 0, 0, 0.25], ["Y", "4b", 0.5, 0, 0.25], ["As", "8j", 0.2002, 0.4064, 0]], "relaxed_in": "r²SCAN+rVV10", "starting_structure": "a guess, made by putting other elements into another crystal's structure, and relaxing or resizing it with learned potentials"}, "ground_state": {"method": "r²SCAN+rVV10", "program": "dft", "energy_above_hull_meV_per_atom": 0, "magnetic_order": "none"}, "notes_on_the_results": {"notes": ["Among the atoms of As, Vzz lies along 2 different directions.", "By Löwdin's projections, As's p orbital along the axis of Vzz holds 1.39 electrons, and the two across it 1.41 each on average. These counts move charge from anions to cations, so they compare only between sites with like neighbours, and to about 0.03 electron. In our tests an imbalance of under 0.2 electron followed the gradient poorly."]}, "run_times": {"this_property": ["r²SCAN+rVV10 single point with electric field gradients (12 atoms, 75 k-points): 41 s on 4 vCPUs (Intel Xeon).", "r²SCAN+rVV10 single point (12 atoms, 75 k-points): 78 s on 4 vCPUs (Intel Xeon).", "Together these used 7.9 vCPU-minutes."]}}